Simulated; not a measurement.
{"formula": "Ti3GaC", "space_group": "P4/mbm", "property": "Bader charges", "method": {"name": "r²SCAN, with Bader's analysis of the density", "program": "our DFT code", "known_error": "In our tests on over 100 crystals, our DFT code's and VASP's mean charges of an element differed by 0.01 e in the median, and by about 0.3 e at most, in perchlorates, where our DFT code's match a calculation with all the electrons."}, "notes": ["A Bader charge is not an oxidation state: in a salt it's usually smaller, and in an alloy it also counts how the atoms share the space.", "Our own script averages the atoms' charges, and gives any maximum of the density on a bond between two like atoms of a non-metal or metalloid to those atoms.", "Electrons between the atoms, as in an electride, count as an atom's unless the density has a maximum there."], "caution": "The crystal's structure or ground state is in some doubt; see the notes after the results.", "values": {"mean_charges_e": {"Ti": 1.32, "Ga": -1.65, "C": -2.32}, "mean_basin_volumes_Å3": {"Ti": 10.9, "Ga": 24.9, "C": 13.6}}, "structure": {"cell": {"a": 5.828, "c": 4.189}, "sites": [["Ti", "2a", 0, 0, 0], ["Ti", "4h", 0.219, 0.719, 0.5], ["Ga", "2d", 0, 0.5, 0], ["C", "2b", 0, 0, 0.5]], "relaxed_in": "r²SCAN", "starting_structure": "a calculated one from the Alexandria database"}, "ground_state": {"method": "r²SCAN", "program": "our DFT code", "energy_above_hull_meV_per_atom": 47, "magnetic_order": "none"}, "notes_on_the_results": {"notes": ["The remaining notes are on the crystal's structure and ground state.", "The crystal lies 47 meV per atom above another structure of this formula, one from OQMD in space group Cmcm."]}, "run_times": {"this_property": ["Our DFT code, r²SCAN single point with Bader charges (10 atoms, 576 k-points): 31 s on 4 vCPUs (AMD EPYC)."]}}